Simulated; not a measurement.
{"formula": "C4H14Cl4CuN2", "space_group": "P2_1/c", "property": "band gap", "method": {"name": "HSE06, without phonons or spin–orbit coupling", "program": "dft", "known_error": "In our tests on 44 magnetic insulators of 3d metals, HSE06 missed the measured gap, mostly an edge of absorption, by 0.7 eV on average, and was usually too wide."}, "notes": ["The least direct gap is taken within one spin.", "HSE06's band edges were sought on its k-mesh, at points where the ground state's bands lie at or near their edges, and where its own levels pointed to a narrower gap. So a place that symmetry doesn't fix is usually taken from those bands, and is only rough.", "Excitations within a partly filled d shell can absorb light far below this gap.", "Coordinates of k are in the reciprocal axes of the conventional cell.", "The remaining notes are on the crystal's structure and ground state.", "r²SCAN binds monovalent Cu in halides too weakly against divalent Cu and the metal, by 0.3 to 0.5 eV for each Cu atom in our tests against measurement. So it makes the real CuCl, CuBr and CuI unstable, and halides with less Cu too stable.", "r²SCAN+rVV10 can choose the wrong magnetic order, or give one to a crystal that really has none."], "caution": "The crystal's structure or ground state is in some doubt; see the notes after the results.", "structure": {"cell": {"a": 9.113, "b": 7.496, "c": 7.492, "beta": 103.67}, "sites": [["N", "4e", 0.2227, 0.0401, 0.566], ["H", "4e", 0.1528, 0.0488, 0.6553], ["H", "4e", 0.1631, 0.5213, 0.9476], ["H", "4e", 0.2451, 0.1707, 0.5364], ["H", "4e", 0.3195, 0.6939, 0.1838], ["H", "4e", 0.4003, 0.6463, 0.892], ["H", "4e", 0.4171, 0.002, 0.7768], ["H", "4e", 0.4495, 0.1832, 0.4159], ["Cu", "2a", 0, 0, 0], ["C", "4e", 0.3608, 0.5651, 0.15], ["C", "4e", 0.4637, 0.5868, 0.0202], ["Cl", "4e", 0.0329, 0.7096, 0.7323], ["Cl", "4e", 0.255, 0.0388, 0.0562]], "relaxed_in": "r²SCAN+rVV10", "starting_structure": "a measured one from the Crystallography Open Database"}, "values": {"band_gap_eV": 2.93, "gap_type": "between opposite spins", "valence_top_at": "zone-boundary point k = (0.5, 0, 0)", "conduction_bottom_at": "near k = (0.02, 0.08, 0.34)", "least_direct_gap_eV": 3.33, "least_direct_gap_at": "zone-boundary point k = (0.5, 0, 0)", "sizes_of_the_largest_moments_within_atomic_spheres_μB": {"Cu": 0.65}}, "ground_state": {"method": "r²SCAN+rVV10", "program": "dft", "energy_above_hull_meV_per_atom": 46, "band_gap_eV": 1.22, "magnetic_order": "ferromagnetic", "kind_of_order_is_decided_in_this_method": false}, "notes_on_the_results": {"notes": ["The valence top is in the majority spin, and the conduction bottom in the other.", "The remaining notes are on the crystal's structure and ground state.", "The magnetic order is undecided, since the lowest states are too close to rank with confidence."]}, "run_times": {"this_property": ["HSE06 single point with band energies (50 atoms, 18 k-points, bands at 9 k-points, spin-polarised): 76 s on 16 vCPUs (AMD EPYC)."]}}